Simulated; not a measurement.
{"formula": "YPt2Ge", "space_group": "Cmcm", "property": "plasma frequency and Fermi velocity", "method": {"name": "r²SCAN", "program": "The DFT code and BoltzTraP2 26.3.1", "known_error": "In our tests on 28 metals, its plasma frequencies missed the measured ones by 13% in the median and were mostly too high, most of all in the magnets Fe and FeSn, at 1.7 and 2.6 times the measured."}, "notes": ["BoltzTraP2 interpolated the bands from 264 irreducible k-points. The sums over the Fermi surface are at 300 K, without spin–orbit coupling. The plasma frequency is Drude's, unscreened. All electrons are taken to have one mean free path λ, which isn't calculated. Correlations that make electrons heavier are left out."], "caution": "The crystal's structure or ground state is in some doubt; see the notes after the results.", "structure": {"cell": {"a": 3.918, "b": 10.278, "c": 7.16}, "sites": [["Y", "4c", 0, 0.0504, 0.25], ["Pt", "8f", 0, 0.3627, 0.051], ["Ge", "4c", 0, 0.7669, 0.25]], "relaxed_in": "r²SCAN", "starting_structure": "a calculated one from the Alexandria database"}, "values": {"plasma_frequency_eV": 3.65, "rms_fermi_velocity_1e5_m_per_s": 5.28, "resistivity_times_mean_free_path_1e-16_ohm_m2": 21.0, "lowest_plasma_frequency_eV": 2.87, "highest_plasma_frequency_eV": 4.68, "resistivity_times_mean_free_path_along_best_axis_1e-16_ohm_m2": 13.1, "resistivity_times_mean_free_path_along_worst_axis_1e-16_ohm_m2": 33.1}, "ground_state": {"method": "r²SCAN", "program": "dft", "energy_above_hull_meV_per_atom": 9, "magnetic_order": "none"}, "notes_on_the_results": {"notes": ["The plasma frequency is 4.68 eV along a, 3.14 along c and 2.87 along b, with a root mean square of 3.65. On their own k-mesh, these sums have 0.33 states per eV and atom at the Fermi level.", "The resistivity times λ is 13.1 × 10⁻¹⁶ Ω m² along a, 27.9 along c and 33.1 along b, with a harmonic mean of 21.0.", "The remaining notes are on the crystal's structure and ground state.", "The crystal lies 9 meV per atom above another structure of this formula, one built by analogy with a form of YPd₂Ge, in space group Pnma."]}, "run_times": {"this_property": ["r²SCAN single point with band energies (8 atoms, 320 k-points, bands at 102 k-points): 17 s on 4 vCPUs (AMD EPYC).", "r²SCAN single point with band energies, 2 runs (8 atoms, 320 k-points): 10 s (bands at 264 k-points) and 12 s (bands at 320 k-points) on 16 vCPUs (AMD EPYC).", "BoltzTraP2, band interpolation and Boltzmann transport, 2 runs (8 atoms, 4 bands): 4 s (102 irreducible k-points) and 5 s (264 irreducible k-points) on 4 vCPUs (AMD EPYC).", "Together these used 7.6 vCPU-minutes."]}}